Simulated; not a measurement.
{"formula": "Ni2ZnIn", "space_group": "Fm-3m", "property": "plasma frequency and Fermi velocity", "method": {"name": "r²SCAN", "program": "The DFT code and BoltzTraP2 26.3.1", "known_error": "In our tests on 28 metals, its plasma frequencies missed the measured ones by 13% in the median and were mostly too high, most of all in the magnets Fe and FeSn, at 1.7 and 2.6 times the measured."}, "notes": ["BoltzTraP2 interpolated the bands from 145 irreducible k-points. The sums over the Fermi surface are at 300 K, without spin–orbit coupling. The plasma frequency is Drude's, unscreened. All electrons are taken to have one mean free path λ, which isn't calculated. Correlations that make electrons heavier are left out."], "values": {"plasma_frequency_eV": 6.88, "rms_fermi_velocity_1e5_m_per_s": 6.89, "resistivity_times_mean_free_path_1e-16_ohm_m2": 7.3}, "structure": {"cell": {"a": 5.981}, "sites": [["Ni", "8c", 0.25, 0.25, 0.25], ["Zn", "4a", 0, 0, 0], ["In", "4b", 0.5, 0.5, 0.5]], "relaxed_in": "r²SCAN", "starting_structure": "a calculated one from the Alexandria database"}, "ground_state": {"method": "r²SCAN", "program": "dft", "energy_above_hull_meV_per_atom": 82, "magnetic_order": "none"}, "notes_on_the_results": {"notes": ["On their own k-mesh, these sums have 0.51 states per eV and atom at the Fermi level."]}, "run_times": {"this_property": ["r²SCAN single point with band energies, 3 runs (4 atoms, 9×9×9 k-mesh): from 5 s (bands at 56 k-points) to 14 s (bands at 320 k-points) on 4 vCPUs (AMD EPYC), summing to 29 s.", "BoltzTraP2, band interpolation and Boltzmann transport, 2 runs (4 atoms, 3 bands): 8 s (56 irreducible k-points) and 8 s (145 irreducible k-points) on 4 vCPUs (AMD EPYC).", "Together these used 3.0 vCPU-minutes."]}}